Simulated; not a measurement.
{"formula": "Sr2Cu3O5", "space_group": "Immm", "property": "electronic permittivity and Born charges", "method": {"name": "HSE06 perturbation theory, with the ions held, on the structure from r²SCAN, in its magnetic order and averaged over that order's domains", "program": "dft", "known_error": "In our tests of HSE06 on 15 magnetic insulators, beside four in which it gave no value or didn't finish, the electronic permittivity was typically 6% from the measured one, and no crystal's mean error was much over 10%, except in two compounds of Eu, whose values were 20 and 51% too high."}, "notes": ["The indices and the reflectance, at normal incidence, hold well below the gap and above the vibrations, and the polarisability is by Clausius and Mossotti's relation. A single permittivity is a mean over directions, and the single index and the reflectance follow from the mean electronic permittivity. The principal indices are listed lowest first, and the birefringence is their spread.", "Tensors have x along a and y in the plane of a and b, and a Born tensor is that of the atom at its site's listed position, with a row for each direction of the field. An element's sites are numbered in the structure's order.", "The remaining notes are on the crystal's structure and ground state.", "A real form can lie above another if it is made at high pressure or temperature. DFT can also misrank two forms, as r²SCAN puts rutile above anatase, and hcp Co above bcc.", "r²SCAN can choose the wrong magnetic order, or give one to a crystal that really has none."], "caution": "Some of these results are doubtful; see the notes after them.", "values": {"electronic_permittivity": 4.98, "refractive_index": 2.23, "principal_refractive_indices": [2.024, 2.287, 2.368], "birefringence": 0.344, "reflectance_below_the_gap": 0.145, "electronic_polarisability_Å3_per_formula_unit": 16.8, "electronic_permittivity_tensor": [[4.1, 0, 0], [0, 5.61, 0], [0, 0, 5.23]], "born_charges_e": [{"site": "Sr", "mean": 2.53, "tensor": [[2.86, 0, 0], [0, 2.36, 0], [0, 0, 2.37]]}, {"site": "Cu1", "mean": 1.86, "tensor": [[0.31, 0, 0], [0, 2.72, 0], [0, 0, 2.54]]}, {"site": "Cu2", "mean": 2.37, "tensor": [[2.13, 0, 0], [0, 2.57, 0], [0, 0, 2.39]]}, {"site": "O1", "mean": -2.2, "tensor": [[-1.64, 0, 0], [0, -3.16, 0], [0, 0, -1.8]]}, {"site": "O2", "mean": -2.25, "tensor": [[-1.84, 0, 0], [0, -1.87, 0], [0, 0, -3.03]]}, {"site": "O3", "mean": -2.48, "tensor": [[-2.49, 0, 0], [0, -2.84, 0], [0, 0, -2.1]]}]}, "structure": {"cell": {"a": 3.409, "b": 3.902, "c": 18.587}, "sites": [["Sr", "4i", 0, 0, 0.3941], ["Cu", "2a", 0, 0, 0], ["Cu", "4i", 0, 0, 0.2112], ["O", "2d", 0.5, 0, 0.5], ["O", "4i", 0, 0, 0.1039], ["O", "4j", 0.5, 0, 0.2823]], "relaxed_in": "r²SCAN", "starting_structure": "a calculated one from the Materials Project"}, "ground_state": {"method": "r²SCAN", "program": "dft", "energy_above_hull_meV_per_atom": 46, "magnetic_order": "antiferromagnetic"}, "notes_on_the_results": {"notes": ["Where the gap without exact exchange is narrow or closed, as it is here, HSE06's electronic permittivity can be far off.", "The structure's stability wasn't tested in HSE06. In PBEsol+U a vibration at Γ is imaginary, at 70i cm⁻¹.", "The remaining notes are on the crystal's structure and ground state.", "Another structure of this formula, one from the Materials Project in space group Cmmm, lies 38 meV per atom below the crystal.", "Without a U, the gap in r²SCAN of a compound with moments on an open d shell can be several times too narrow."]}, "run_times": {"this_property": ["HSE06 single point (20 atoms, 40 k-points, spin-polarised): 7.0 min on 16 vCPUs (AMD EPYC).", "HSE06 DFPT permittivity and Born charges with their ground state (20 atoms, 40 k-points, spin-polarised): 53 min on 16 vCPUs (AMD EPYC).", "Together these used 16 vCPU-hours."]}}